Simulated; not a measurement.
{"material": "amorphous SiO₂/largely crystalline HfO₂ with an oxide layer of 50% Al and 50% In", "family": "dipole layers between amorphous silica and largely crystalline hafnia", "design": {"dopant": "Al", "codopant": "In", "share": 50}, "added_cations_1e14_per_cm2": {"Al": 3.63, "In": 3.63}, "method": "Learned potentials made this structure. NEP89 quenched the two films, and PET-MAD relaxed them, and then, with every mass set to 25 u, melted the middle of the stack at 5000 K, held it at 3200 K for 4.5 ps, cooled it to 1400 K in 9 ps and then to 100 K, and relaxed it. r²SCAN at 500 eV (PAW, Γ point, dipole correction) then relaxed it for up to 12 steps, towards 0.12 eV/Å. Atoms tagged 0 stayed where the potentials put them, and those tagged 2 moved as one body. The undoped stacks' and crystalline oxides' values were calculated beforehand in the DFT code, with the same PAW files. A threshold shift is the vacuum step of a blank, which is the same stack with a layer of HfO₂, less this stack's.", "check_against_measurements": "This method missed its check: for six elements, differences between mean shifts were 0.32 V off, where 0.25 was allowed and predicting no change gives 0.44. That supports a large change's direction, and not its size. The other quantities are unchecked. Measured with Al alone, in other stacks: +40 mV for each 10¹⁴/cm² (Suarez-Segovia et al., IEEE Electron Device Letters), and +0.12 V for 0.56 nm of its oxide (Zheng et al., IEEE Transactions on Electron Devices, 2022). No measured shift was compared for In.", "limits": "There is no silicon channel, gate metal or fixed charge, and the layer was put at the interface by hand. The potentials have no explicit long-range electrostatics. PET-MAD's energies favour large dipoles more than r²SCAN's do, so it probably exaggerates differences between layers. The slab's free faces can set its gap. The melt's height is fixed by an assumed volume for each oxide, which the added thickness mostly repeats.", "note": "This is one small glass. Its step scatters from glass to glass by 0.6 to 1.2 V, depending on the layer, so only the mean of many is a prediction. A state's shares are as the DFT code divides it among the atoms, and another division would give other shares.", "zero_of_the_shifts": "The blank only adds HfO₂ to HfO₂, which should shift nothing, yet its vacuum step lies 0.26 ± 0.05 V from that of the stack with no layer, for an unknown cause. So the zero of these shifts is unsure by about that much, and those from the blank were mostly more negative than the measured ones.", "threshold_shift_of_all_cells_V": {"mean": 0.037, "standard_error": 0.075, "cells": 128, "mean_from_the_stack_with_no_layer": 0.302}, "r2SCAN": {"vacuum_step_hafnia_less_silica_eV": -1.277, "slab_gap_eV": 3.865, "highest_filled_state_shares": {"Si": 0.0, "O": 0.96, "Hf": 0.02, "Al": 0.0, "In": 0.02}, "lowest_empty_state_shares": {"Si": 0.03, "O": 0.57, "Hf": 0.11, "Al": 0.02, "In": 0.28}, "threshold_shift_V": -0.203, "largest_force_left_eV_per_angstrom": 0.107, "dopants": {"Al": {"effective_coordination_number": 4.16, "oxygen_bond_angstrom": 1.791, "share_of_its_oxygens_on_Si": 0.31, "share_of_its_oxygens_on_Hf": 0.62}, "In": {"effective_coordination_number": 4.29, "oxygen_bond_angstrom": 2.093, "share_of_its_oxygens_on_Si": 0.25, "share_of_its_oxygens_on_Hf": 0.75}}, "Si_O_Si_bridges": 43, "oxygens_on_one_Si": 10, "O_O_bonds": 0}, "structure_from_the_learned_potentials": {"cell_angstrom": [10.5, 10.5, 29.0], "elements": "Si O Si O O O O O O Si O O Si O O O Si O O O Si O O O Si O O O O O Si O Si Si Si Si Si Si O O O O O Si Si O O O Si O O Si O Si Si O O Si O Si O O O O Si O O O O O Si O O Hf O O O O O O O O Hf Hf O Hf O O Hf O O O O O O O O O Hf Hf Hf Hf Hf Hf Hf O Hf O O O O O Hf Hf Hf Hf O O O Hf O O O Hf O O O Hf O O O O O Hf Hf O O O O Hf O Hf O O Al In O O O In O O O Al In O O O Al In O O Al O", "tags": "00101001100001000111111100000101000011100011011011010110011001000110111021122122111211212121211222121211122111121121221122221122221212211212122111111111111111111111", "positions_angstrom": [[4.132, 8.754, 6.098], [2.688, 8.373, 5.396], [1.148, 0.359, 12.094], [7.721, 10.191, 6.459], [8.074, 0.22, 17.834], [3.812, 10.216, 6.706], [1.936, 1.716, 6.217], [4.105, 2.662, 10.49], [3.756, 3.15, 14.01], [5.612, 3.394, 6.81], [0.353, 2.418, 8.306], [10.269, 0.332, 6.812], [8.254, 7.881, 8.634], [9.422, 2.965, 10.431], [8.756, 3.938, 8.069], [3.432, 5.638, 8.516], [9.342, 2.672, 8.9], [1.996, 1.225, 10.956], [2.959, 7.668, 12.353], [6.303, 1.378, 10.43], [4.08, 6.914, 11.394], [6.526, 3.779, 11.125], [6.802, 9.379, 10.684], [1.404, 6.879, 10.326], [0.407, 1.832, 6.768], [3.043, 1.366, 8.486], [9.001, 9.326, 8.616], [4.945, 4.82, 6.387], [0.233, 7.231, 5.718], [0.993, 9.345, 11.483], [9.237, 6.753, 6.156], [3.79, 7.595, 9.933], [8.638, 3.799, 6.442], [2.546, 6.866, 9.141], [3.883, 5.871, 6.961], [1.753, 7.31, 6.244], [1.414, 7.775, 11.74], [5.702, 10.496, 11.09], [4.231, 10.459, 10.399], [9.83, 2.774, 5.941], [2.514, 5.866, 6.066], [5.71, 3.415, 8.414], [1.933, 0.383, 13.46], [6.937, 1.561, 14.84], [7.04, 8.724, 6.24], [6.664, 2.307, 13.419], [6.74, 10.399, 14.802], [8.46, 1.379, 8.422], [5.72, 2.88, 10.034], [10.264, 1.236, 12.196], [4.424, 7.41, 6.986], [7.071, 7.884, 11.239], [5.634, 8.903, 5.436], [7.191, 3.671, 12.659], [10.06, 2.849, 11.925], [9.16, 6.843, 7.779], [8.917, 5.226, 5.728], [3.306, 1.245, 10.056], [7.931, 7.209, 10.058], [3.354, 1.25, 6.918], [6.888, 8.104, 7.762], [0.347, 7.165, 12.76], [7.098, 3.296, 6.145], [4.581, 2.198, 6.406], [8.854, 0.055, 7.572], [4.228, 9.442, 15.028], [5.429, 10.1, 12.662], [1.863, 7.658, 7.863], [5.671, 7.211, 11.693], [3.846, 5.343, 11.481], [5.581, 9.436, 14.159], [8.114, 7.74, 5.494], [9.136, 1.669, 23.549], [4.097, 3.365, 15.89], [8.003, 5.129, 19.995], [6.327, 1.667, 23.6], [9.137, 5.171, 23.547], [5.952, 7.836, 14.388], [1.397, 3.418, 21.788], [3.892, 8.668, 23.55], [0.388, 3.465, 17.88], [10.46, 8.576, 19.219], [9.178, 10.313, 16.025], [10.431, 10.416, 23.176], [5.284, 1.786, 19.662], [4.191, 3.582, 19.48], [3.887, 1.674, 23.545], [7.975, 1.74, 19.943], [7.764, 1.668, 22.077], [2.732, 10.408, 18.093], [3.928, 6.917, 21.591], [8.46, 1.576, 15.381], [9.143, 8.67, 23.55], [0.073, 1.525, 19.4], [5.584, 10.494, 17.944], [3.884, 5.171, 23.551], [6.326, 5.167, 23.601], [3.922, 3.425, 21.591], [9.45, 3.288, 19.455], [5.181, 6.918, 23.176], [6.703, 1.82, 18.2], [2.516, 5.169, 22.075], [1.604, 8.726, 18.074], [9.237, 6.798, 19.427], [4.174, 7.057, 19.436], [6.647, 3.418, 21.787], [10.434, 6.918, 23.172], [5.322, 8.73, 19.791], [2.683, 1.807, 16.218], [8.317, 8.541, 16.77], [7.731, 6.325, 17.843], [9.173, 3.417, 21.593], [1.424, 5.173, 18.321], [1.651, 1.791, 18.05], [7.764, 5.168, 22.076], [4.196, 10.474, 19.498], [9.176, 10.417, 21.592], [1.078, 5.169, 23.598], [2.066, 8.474, 16.089], [6.692, 8.827, 18.144], [1.077, 1.667, 23.604], [6.333, 8.67, 23.602], [6.65, 10.417, 21.784], [5.176, 3.418, 23.174], [5.365, 5.403, 19.529], [0.453, 0.08, 16.967], [6.652, 6.92, 21.79], [5.184, 10.416, 23.175], [1.4, 10.419, 21.788], [3.927, 10.415, 21.593], [5.171, 7.596, 17.564], [9.177, 6.92, 21.59], [2.903, 3.648, 17.87], [2.519, 8.669, 22.076], [2.513, 1.669, 22.077], [2.776, 1.816, 19.823], [2.768, 5.161, 19.94], [1.403, 6.92, 21.782], [10.34, 6.523, 17.506], [10.427, 3.417, 23.176], [9.729, 9.277, 14.465], [7.769, 8.668, 22.078], [1.084, 8.667, 23.599], [7.951, 8.523, 19.792], [7.107, 6.622, 13.852], [2.91, 3.771, 12.316], [6.745, 5.003, 13.444], [0.041, 5.202, 19.756], [8.016, 3.479, 18.064], [2.373, 10.428, 15.349], [2.591, 6.89, 18.046], [8.66, 6.652, 14.808], [5.899, 2.152, 15.951], [9.523, 7.796, 13.632], [3.892, 7.375, 15.893], [7.973, 7.683, 12.606], [2.759, 8.67, 19.901], [0.912, 3.674, 12.128], [8.856, 6.877, 16.549], [9.336, 10.374, 19.504], [8.81, 3.521, 12.736], [3.925, 5.343, 15.787], [6.862, 4.88, 18.563], [5.566, 3.632, 17.91]]}, "structure_after_r2SCAN": {"cell_angstrom": [10.5, 10.5, 29.0], "elements": "Si O Si O O O O O O Si O O Si O O O Si O O O Si O O O Si O O O O O Si O Si Si Si Si Si Si O O O O O Si Si O O O Si O O Si O Si Si O O Si O Si O O O O Si O O O O O Si O O Hf O O O O O O O O Hf Hf O Hf O O Hf O O O O O O O O O Hf Hf Hf Hf Hf Hf Hf O Hf O O O O O Hf Hf Hf Hf O O O Hf O O O Hf O O O Hf O O O O O Hf Hf O O O O Hf O Hf O O Al In O O O In O O O Al In O O O Al In O O Al O", "tags": "00101001100001000111111100000101000011100011011011010110011001000110111021122122111211212121211222121211122111121121221122221122221212211212122111111111111111111111", "positions_angstrom": [[4.132, 8.754, 6.098], [2.688, 8.373, 5.396], [1.116, 0.567, 12.026], [7.721, 10.191, 6.459], [7.756, 0.761, 17.631], [3.812, 10.216, 6.706], [1.936, 1.716, 6.217], [4.065, 2.797, 10.467], [3.757, 3.465, 13.922], [5.612, 3.394, 6.81], [0.353, 2.418, 8.306], [10.269, 0.332, 6.812], [8.254, 7.881, 8.634], [9.386, 3.005, 10.418], [8.756, 3.938, 8.069], [3.432, 5.638, 8.516], [9.342, 2.672, 8.9], [1.877, 1.442, 10.84], [2.936, 7.859, 12.318], [6.282, 1.527, 10.416], [4.038, 7.059, 11.377], [6.472, 3.998, 11.03], [6.669, 9.489, 10.512], [1.402, 6.996, 10.335], [0.407, 1.832, 6.768], [3.043, 1.366, 8.486], [9.001, 9.326, 8.616], [4.945, 4.82, 6.387], [0.233, 7.231, 5.718], [0.994, 9.542, 11.429], [9.237, 6.753, 6.156], [3.785, 7.664, 9.88], [8.638, 3.799, 6.442], [2.546, 6.866, 9.141], [3.883, 5.871, 6.961], [1.753, 7.31, 6.244], [1.39, 7.964, 11.707], [5.674, 10.651, 11.039], [4.156, 10.613, 10.479], [9.83, 2.774, 5.941], [2.514, 5.866, 6.066], [5.71, 3.415, 8.414], [2.033, 0.681, 13.303], [6.778, 1.985, 14.752], [7.04, 8.724, 6.24], [6.482, 2.62, 13.295], [6.626, 10.808, 14.822], [8.46, 1.379, 8.422], [5.685, 3.007, 10.023], [10.21, 1.387, 12.232], [4.424, 7.41, 6.986], [6.993, 8.05, 11.155], [5.634, 8.903, 5.436], [7.114, 3.947, 12.566], [9.978, 2.993, 11.926], [9.16, 6.843, 7.779], [8.917, 5.226, 5.728], [3.257, 1.384, 10.054], [7.863, 7.259, 10.058], [3.354, 1.25, 6.918], [6.888, 8.104, 7.762], [0.293, 7.44, 12.748], [7.098, 3.296, 6.145], [4.581, 2.198, 6.406], [8.854, 0.055, 7.572], [4.161, 9.816, 14.928], [5.537, 10.327, 12.618], [1.863, 7.658, 7.863], [5.624, 7.373, 11.711], [3.771, 5.499, 11.454], [5.56, 9.756, 14.137], [8.114, 7.74, 5.494], [8.796, 2.268, 23.341], [3.902, 3.876, 15.793], [7.669, 5.708, 19.797], [5.987, 2.266, 23.391], [8.797, 5.771, 23.338], [5.942, 8.185, 14.36], [1.057, 4.017, 21.579], [3.553, 9.267, 23.342], [0.072, 4.049, 17.699], [10.158, 9.136, 19.067], [8.937, 10.758, 15.843], [10.092, 11.015, 22.967], [4.951, 2.378, 19.445], [3.861, 4.164, 19.279], [3.548, 2.273, 23.337], [7.659, 2.326, 19.738], [7.425, 2.268, 21.868], [2.455, 10.976, 17.872], [3.588, 7.516, 21.382], [8.322, 2.057, 15.203], [8.803, 9.269, 23.341], [-0.256, 2.124, 19.215], [5.264, 11.058, 17.76], [3.544, 5.771, 23.342], [5.986, 5.766, 23.392], [3.582, 4.024, 21.382], [9.122, 3.89, 19.255], [4.842, 7.518, 22.968], [6.404, 2.374, 18.015], [2.176, 5.769, 21.866], [1.284, 9.305, 17.878], [8.921, 7.384, 19.248], [3.867, 7.632, 19.243], [6.308, 4.018, 21.578], [10.094, 7.518, 22.963], [5.008, 9.308, 19.597], [2.436, 2.358, 16.064], [8.052, 9.047, 16.626], [7.453, 6.855, 17.646], [8.834, 4.016, 21.384], [1.106, 5.754, 18.137], [1.321, 2.363, 17.87], [7.424, 5.768, 21.867], [3.884, 11.049, 19.301], [8.836, 11.016, 21.384], [0.738, 5.768, 23.389], [1.836, 9.046, 15.903], [6.379, 9.401, 17.949], [0.737, 2.267, 23.395], [5.994, 9.269, 23.393], [6.311, 11.017, 21.576], [4.837, 4.018, 22.965], [5.045, 5.962, 19.325], [0.135, 0.561, 16.903], [6.312, 7.519, 21.581], [4.844, 11.016, 22.966], [1.061, 11.018, 21.579], [3.587, 11.014, 21.385], [4.891, 8.118, 17.396], [8.837, 7.519, 21.381], [2.583, 4.221, 17.675], [2.18, 9.269, 21.868], [2.173, 2.268, 21.868], [2.44, 2.393, 19.619], [2.443, 5.749, 19.742], [1.063, 7.52, 21.574], [10.092, 7.127, 17.346], [10.088, 4.016, 22.968], [9.559, 9.647, 14.351], [7.429, 9.268, 21.869], [0.744, 9.266, 23.391], [7.627, 9.102, 19.593], [7.015, 6.946, 13.73], [2.819, 3.91, 12.238], [6.731, 5.307, 13.332], [-0.285, 5.789, 19.571], [7.688, 4.058, 17.867], [2.389, 10.955, 15.251], [2.309, 7.448, 17.828], [8.547, 7.023, 14.701], [5.756, 2.615, 15.849], [9.441, 8.138, 13.54], [3.584, 7.83, 15.752], [7.914, 8.0, 12.505], [2.44, 9.252, 19.683], [0.819, 3.833, 12.134], [8.603, 7.398, 16.398], [9.043, 10.948, 19.291], [8.721, 3.714, 12.668], [3.668, 5.817, 15.56], [6.543, 5.452, 18.356], [5.236, 4.206, 17.677]]}, "run_times": ["melt and quench of 2 cells with the learned potential PET-MAD, 64 runs (164 atoms): 1,983 to 5,738 s each on 4 vCPUs (AMD EPYC, Intel Xeon).", "r²SCAN relaxation, 128 runs (164 atoms): 97 to 1,461 s each on 16 vCPUs (AMD EPYC, Intel Xeon).", "HSE06 single point, 4 runs (164 atoms): 412 to 609 s each on 16 vCPUs (AMD EPYC)."]}